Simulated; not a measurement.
{"subject": "Diffusion of one Rh adatom at a B step (with a triangular microfacet) of Ni(111)", "series": ["Adatoms at a B step (with a triangular microfacet) of Ni(111), in which the adatom changes", "Rh adatoms at a B step (with a triangular microfacet) of metals' close-packed faces, in which the substrate's metal changes"], "substrate": "The cell has Ni₉₆ and one adatom, in 10.05 × 11.79 Å at 90°, and is 24.6 Å high. It was cut from the fcc crystal (a = 3.554 Å in RPBE), with close-packed rows along x, and its lowest 48 atoms are held. The slab is the vicinal (3 3 2) face, whose straight steps have no kinks and lie only five or six rows apart. In RPBE the slab's moments of over 0.3 μB are all parallel. The clean slab was relaxed in each semilocal method, also from one random shake, which found nothing lower by over 0.02 eV. No other reconstruction was tried, whatever the real face does.", "method": {"RPBE": "Plane-wave PAW in the DFT code, with a cutoff of 420 eV (the middle of a smooth one), 3 × 3 k-points centred on Γ, Gaussian smearing of 0.15 eV extrapolated to zero, and a dipole correction. Spin is collinear, with a free moment. Each site and saddle is converged to 0.03 eV/Å on DFT's own forces, and each saddle's DFT curvature along its path is negative or nearly zero, unless a doubt says otherwise. Forces had an SCF tolerance of 1e-6 eV an atom, which is looser than the default. Each energy had the default, and the program's search for lower electronic states. In a magnetic slab that search keeps the order of the slab's moments.", "r²SCAN+rVV10": "Converged in the same way at its own lattice constant (-2.5%), with a cutoff of 510 eV. Its points began at RPBE's, and it had no search of its own for other sites or paths.", "search": "The learned potential PET-OMat-S v1.0.0, corrected to this case's 42 RPBE points, proposed the structures. From 17 unlike places it found 7 sites and traced 5 paths between sites, and 3 exchanges with one surface atom, of which DFT followed the lowest if it came within about 0.6 eV of the hops. Every energy here is DFT's, but which sites a saddle joins, and the stability of each point in other directions, rest on that corrected potential.", "left_out": "The energies have no zero-point or thermal part, and no spin–orbit coupling. The cell is neutral, and the surface has no defects but those named."}, "known_errors": ["Against 5 measured barriers along steps, r²SCAN+rVV10's median error is 35% (0.27 eV), and against 10 measured Ehrlich–Schwoebel barriers it is 0.15 eV (120% of their mean size), with 0.68 eV the worst. PBEsol's are 39% and 136%, and RPBE's 30% and 98%. Always guessing the median measured value would err by 18% and 0.05 eV (44%), so both miss our marks. It was noticed afterwards that one measured descent probably counts from a trap at the step's brink. Counted so, r²SCAN+rVV10's median error falls to 0.10 eV (85%), which still misses. Real steps have kinks, at which descent can be easier. On flat faces, mostly of metals, r²SCAN+rVV10's barriers have a median error of 26% against 87 measurements, which misses our mark of 20%.", "Against 26 measured adsorption energies of metal atoms, nearly all on metals, r²SCAN+rVV10's median error is 26% (0.53 eV; always guessing the measured median gives 15%), and it binds too strongly in 21. That misses our mark of 10%.", "A harder search from other starts, begun on another potential, was made for 7 random cases of this sort (1 slower one had not ended, and may do worse). It changed none of 27 barriers by over 0.03 eV, and 1 more had a value in only one of the searches. Rearranged structures are only met by chance, and it met one over 0.1 eV below the usual search's lowest in none of those cases.", "In 4 random cases at steps, one more layer with a finer k-mesh and more vacuum changed barriers by a mean of 0.02 eV (4% of their mean size) and at most 0.05 eV, and adsorption energies by a mean of 0.01 eV (1% or less of their mean size) and at most 0.01 eV. It changed one case's Ehrlich–Schwoebel barriers by more, from +0.09 to -0.06 eV by a hop, and from -0.07 to -0.16 by exchange. Wider terraces weren't tried. "], "meanings": "An adsorption energy is from the clean slab and the free atom, and is negative where the atom binds. The terrace's hop runs along the step, between the first and second rows behind the edge's own. A barrier for descending counts from the lowest site at the brink, or from the terrace's if the brink has none. An Ehrlich–Schwoebel barrier is the descent's saddle less that of the terrace's hop. In an exchange the adatom takes the place of an atom of the edge, and pushes it out to the step's foot. Exchange on the terrace and along the foot isn't covered, though on some (100) faces it is the terrace's easier move.", "doubts": ["Some of these results are doubtful; see the notes after them."], "energies_eV": {"barrier for hopping on the terrace": {"RPBE": 0.053, "r²SCAN+rVV10": 0.068}, "barrier for hopping along the step's foot": {"RPBE": 0.425, "r²SCAN+rVV10": 0.484}, "barrier for descending by a hop": {"RPBE": 0.687, "r²SCAN+rVV10": 0.784}, "Ehrlich–Schwoebel barrier, by a hop": {"RPBE": 0.598}, "barrier for descending by exchange": {"RPBE": 0.042, "r²SCAN+rVV10": 0.068}, "Ehrlich–Schwoebel barrier, by exchange": {"RPBE": -0.046}, "energy at the step's foot, from the terrace": {"RPBE": -0.928, "r²SCAN+rVV10": -1.221}, "adsorption energy at the step's foot": {"RPBE": -4.491, "r²SCAN+rVV10": -5.258}, "adsorption energy in the rearranged structure": {"RPBE": -4.595}}, "rates_per_second": {"about": "At 25, 100, 250 and 400 °C, for crossing one copy of that saddle from the site that its barrier counts from, by transition-state theory with no tunnelling or recrossing. Every method takes RPBE's prefactors, which treat the adatom alone, on a held slab, as a quantum harmonic oscillator. The prefactors haven't been checked against measurements, and an error of 0.1 eV in a barrier changes a rate 49-fold at 25 °C and 5.6-fold at 400 °C.", "hopping on the terrace": {"prefactor": "1.9e12, 1.9e12, 1.9e12, 1.9e12 (from vibrations of 2.3, 2.5 and 5.3 THz at the site, and 3.2 and 5.4 THz across the saddle)", "RPBE": "2.4e11, 3.6e11, 5.8e11, 7.5e11", "r²SCAN+rVV10": "1.3e11, 2.3e11, 4.1e11, 5.8e11"}, "hopping along the step's foot": {"prefactor": "1.8e12, 1.8e12, 1.8e12, 1.8e12 (from vibrations of 2.3, 3.5 and 4.9 THz at the site, and 4.7 and 4.7 THz across the saddle)", "RPBE": "1.1e5, 3.2e6, 1.4e8, 1.2e9", "r²SCAN+rVV10": "1.2e4, 5.1e5, 3.8e7, 4.2e8"}, "descending by a hop": {"prefactor": "1.7e12, 1.7e12, 1.7e12, 1.7e12 (from vibrations of 2.3, 2.5 and 5.3 THz at the site, and 3.5 and 5.2 THz across the saddle)", "RPBE": "4.2e0, 9.0e2, 4.1e5, 1.2e7", "r²SCAN+rVV10": "9.5e-2, 4.4e1, 4.8e4, 2.3e6"}, "descending by exchange": {"prefactor": "1.9e12, 1.9e12, 1.9e12, 1.9e12 (assumed to be that for hopping on the terrace, so these rates may be tenfold off or more)", "RPBE": "3.6e11, 5.1e11, 7.4e11, 9.1e11", "r²SCAN+rVV10": "1.3e11, 2.3e11, 4.1e11, 5.8e11"}}, "sites_and_saddles_in_RPBE": {"terrace site": {"nearest_neighbours_A": "2 Ni at 2.37, 1 Ni at 2.39", "distance_beyond_the_edge's_row_A": -3.61, "height_over_the_edge's_row_A": 1.92, "most_displaced_atom_of_the_slab": "Ni, by 0.08 Å", "adatom's_Bader_charge_e": -0.12, "adatom's_Hirshfeld_moment_muB_along_the_top_layer's": 1.28, "change_in_the_work_function_eV": -0.3, "atoms_around_the_adatom_A": "Rh 0.00 0.00 0.00; Ni -1.33 -0.37 -1.93; Ni 1.33 -0.37 -1.93; Ni 0.00 1.84 -1.52; Ni 0.00 -2.47 -2.28; Ni 2.52 1.78 -1.55; Ni -2.52 1.78 -1.55; Ni 0.00 0.74 -3.82"}, "saddle on the terrace": {"energy_over_the_terrace_site_eV": 0.053, "nearest_neighbours_A": "1 Ni at 2.33, 1 Ni at 2.34, 1 Ni at 2.68, 1 Ni at 2.75", "distance_beyond_the_edge's_row_A": -3.17, "height_over_the_edge's_row_A": 1.91, "most_displaced_atom_of_the_slab": "Ni, by 0.15 Å", "adatom's_Bader_charge_e": -0.13, "adatom's_Hirshfeld_moment_muB_along_the_top_layer's": 1.25, "change_in_the_work_function_eV": -0.3, "adatom's_rough_share_of_the_motion_along_the_path": 0.97, "atoms_around_the_adatom_A": "Rh 0.00 0.00 0.00; Ni -0.67 -0.86 -2.06; Ni 0.73 1.48 -1.65; Ni -1.79 1.30 -1.52; Ni 1.86 -0.75 -1.89; Ni -0.59 3.49 -1.32; Ni -3.14 -0.78 -1.99; Ni 0.65 -2.92 -2.37; Ni 3.20 1.37 -1.63; Ni 0.66 0.30 -3.88"}, "site at the brink": {"energy_over_the_terrace_site_eV": -0.035, "nearest_neighbours_A": "1 Ni at 2.36, 2 Ni at 2.40", "distance_beyond_the_edge's_row_A": -1.28, "height_over_the_edge's_row_A": 1.89, "most_displaced_atom_of_the_slab": "Ni, by 0.11 Å", "adatom's_Bader_charge_e": -0.15, "adatom's_Hirshfeld_moment_muB_along_the_top_layer's": 1.24, "change_in_the_work_function_eV": -0.26, "atoms_around_the_adatom_A": "Rh 0.00 0.00 0.00; Ni 0.00 1.70 -1.65; Ni -1.30 -0.54 -1.94; Ni 1.31 -0.54 -1.93; Ni -2.50 1.59 -1.61; Ni 2.51 1.59 -1.61; Ni 0.00 -2.64 -2.30; Ni 0.00 0.61 -3.83"}, "saddle of the descent by a hop": {"energy_over_the_terrace_site_eV": 0.652, "nearest_neighbours_A": "2 Ni at 2.29", "distance_beyond_the_edge's_row_A": 0.97, "height_over_the_edge's_row_A": 1.58, "most_displaced_atom_of_the_slab": "Ni, by 0.13 Å", "adatom's_Bader_charge_e": -0.09, "adatom's_Hirshfeld_moment_muB_along_the_top_layer's": 1.33, "change_in_the_work_function_eV": -0.24, "adatom's_rough_share_of_the_motion_along_the_path": 0.96, "atoms_around_the_adatom_A": "Rh 0.00 0.00 0.00; Ni -1.38 -0.67 -1.70; Ni 1.38 -0.67 -1.70; Ni 0.00 -2.73 -2.00; Ni 0.00 0.50 -3.43; Ni -3.80 -0.68 -1.73; Ni 3.80 -0.68 -1.73; Ni -1.25 2.63 -3.12; Ni 1.26 2.63 -3.12"}, "saddle of the descent by exchange": {"energy_over_the_terrace_site_eV": 0.007, "nearest_neighbours_A": "1 Ni at 2.32, 1 Ni at 2.38, 1 Ni at 2.46", "distance_beyond_the_edge's_row_A": -0.9, "height_over_the_edge's_row_A": 1.7, "most_displaced_atom_of_the_slab": "Ni, by 0.56 Å", "adatom's_Bader_charge_e": -0.19, "adatom's_Hirshfeld_moment_muB_along_the_top_layer's": 1.21, "change_in_the_work_function_eV": -0.22, "adatom's_rough_share_of_the_motion_along_the_path": 0.32, "atoms_around_the_adatom_A": "Rh 0.00 0.00 0.00; Ni -0.25 1.74 -1.51; Ni 1.12 -1.01 -1.84; Ni -1.45 -0.92 -1.76; Ni 2.19 1.14 -1.46; Ni -2.69 1.20 -1.50; Ni -0.20 0.22 -3.62; Ni -0.20 -3.07 -2.20; Ni 3.58 -0.93 -1.82"}, "site at the step's foot": {"energy_over_the_terrace_site_eV": -0.928, "nearest_neighbours_A": "1 Ni at 2.47, 2 Ni at 2.49, 2 Ni at 2.50", "distance_beyond_the_edge's_row_A": 2.21, "height_over_the_edge's_row_A": 0.06, "most_displaced_atom_of_the_slab": "Ni, by 0.08 Å", "adatom's_Bader_charge_e": -0.19, "adatom's_Hirshfeld_moment_muB_along_the_top_layer's": 1.1, "change_in_the_work_function_eV": -0.08, "atoms_around_the_adatom_A": "Rh 0.00 0.00 0.00; Ni 0.00 -1.00 -2.26; Ni 1.26 -2.11 -0.41; Ni 1.27 1.15 -1.82; Ni -1.27 -2.11 -0.41; Ni -1.28 1.15 -1.81; Ni 2.53 -0.97 -2.19; Ni -2.54 -0.97 -2.19; Ni 0.00 3.28 -1.47"}, "saddle along the step's foot": {"energy_over_the_terrace_site_eV": -0.503, "nearest_neighbours_A": "1 Ni at 2.33, 1 Ni at 2.34, 2 Ni at 2.61", "distance_beyond_the_edge's_row_A": 2.15, "height_over_the_edge's_row_A": 0.03, "most_displaced_atom_of_the_slab": "Ni, by 0.20 Å", "adatom's_Bader_charge_e": -0.14, "adatom's_Hirshfeld_moment_muB_along_the_top_layer's": 1.1, "change_in_the_work_function_eV": -0.09, "adatom's_rough_share_of_the_motion_along_the_path": 0.9, "atoms_around_the_adatom_A": "Rh 0.00 0.00 0.00; Ni 0.00 -2.30 -0.36; Ni 0.00 1.31 -1.94; Ni -1.24 -0.92 -2.11; Ni 1.24 -0.92 -2.11; Ni 2.49 -2.09 -0.36; Ni -2.49 -2.09 -0.36; Ni -2.50 1.20 -1.77; Ni 2.50 1.20 -1.77; Ni 1.27 3.34 -1.45; Ni -1.27 3.34 -1.45; Ni 0.00 -3.13 -2.60; Ni 0.00 0.10 -4.10"}, "rearranged structure": {"energy_over_the_terrace_site_eV": -1.033, "nearest_neighbours_A": "2 Ni at 2.52, 1 Ni at 2.53, 1 Ni at 2.54, 2 Ni at 2.55, 1 Ni at 2.56, 1 Ni at 2.57", "distance_beyond_the_edge's_row_A": 0.11, "height_over_the_edge's_row_A": 0.11, "most_displaced_atom_of_the_slab": "Ni, by 2.60 Å, with its neighbours 1 Ni at 2.37, 1 Ni at 2.40, 1 Ni at 2.46, 1 Ni at 2.48, 1 Rh at 2.52 Å", "adatom's_Bader_charge_e": -0.28, "adatom's_Hirshfeld_moment_muB_along_the_top_layer's": 0.84, "change_in_the_work_function_eV": -0.03, "atoms_around_the_adatom_A": "Rh 0.00 0.00 0.00; Ni -1.38 2.09 0.22; Ni 1.27 1.10 -1.88; Ni -0.01 -1.09 -2.29; Ni 2.53 -0.09 -0.11; Ni -1.28 1.08 -1.92; Ni -1.26 -2.17 -0.42; Ni -2.56 -0.06 -0.09; Ni 1.26 -2.20 -0.42; Ni -0.01 3.22 -1.49; Ni 2.51 -1.08 -2.30; Ni -2.53 -1.09 -2.30"}}, "clean_surface": {"work_function_eV": {"RPBE": 4.65, "r²SCAN+rVV10": 4.72}, "largest_Hirshfeld_moment_of_an_atom_muB": {"RPBE": 0.78, "r²SCAN+rVV10": 0.9}}, "free_atom": {"moment_muB": {"RPBE": 3.0, "r²SCAN+rVV10": 3.0}}, "notes_on_the_results": {"doubts": ["The search met a structure in which the atom has gone beneath the surface, or displaced or reacted with its atoms, and which is 0.10 eV lower in RPBE. So any barriers are those of a metastable adatom. In RPBE that structure is the exchange's end."]}, "run_times": ["r²SCAN+rVV10 relaxation of a bulk metal in the DFT code (1 atoms): 9 s on 8 vCPUs (AMD EPYC).", "r²SCAN+rVV10 relaxation of a clean slab (96 atoms): 1,199 s on 16 vCPUs (AMD EPYC).", "RPBE relaxation of a bulk metal in the DFT code (1 atoms): 8 s on 8 vCPUs (AMD EPYC).", "RPBE relaxation of a clean slab, 2 runs (96 atoms): 97 to 498 s each on 16 vCPUs (AMD EPYC).", "search for sites and paths on the learned potential PET-OMat-S v1.0.0 (97 atoms): 244 s on 8 vCPUs (AMD EPYC).", "RPBE single points that steer the search in the DFT code, 9 runs (97 atoms): 14 to 25 s each on one H100.", "search for sites and paths on the learned potential PET-OMat-S v1.0.0, corrected to the DFT points so far, 4 runs (97 atoms): 144 to 343 s each on 8 vCPUs (AMD EPYC, Intel Xeon).", "RPBE points that settle a minimum, and its search for lower states, in the DFT code, 6 runs (97 atoms): 34 to 58 s each on one H100.", "RPBE points that settle a saddle, and its search for lower states, in the DFT code, 4 runs (97 atoms): 41 to 60 s each on one H100.", "RPBE single point of a clean slab, with the search for lower states, in the DFT code (96 atoms): 333 s on 16 vCPUs (AMD EPYC).", "RPBE states of a free atom in the DFT code (1 atoms): 13 s on 8 vCPUs (AMD EPYC).", "RPBE single points for the adatom's vibrations in the DFT code, 6 runs (97 atoms): 33 to 41 s each on one H100.", "r²SCAN+rVV10 single point of a clean slab, with the search for lower states, in the DFT code (96 atoms): 935 s on 16 vCPUs (AMD EPYC).", "r²SCAN+rVV10 states of a free atom in the DFT code (1 atoms): 51 s on 8 vCPUs (AMD EPYC).", "r²SCAN+rVV10 points that settle a minimum, and its search for lower states, in the DFT code, 3 runs (97 atoms): 60 to 67 s each on one H100.", "r²SCAN+rVV10 points that settle a saddle, and its search for lower states, in the DFT code, 4 runs (97 atoms): 65 to 92 s each on one H100."]}